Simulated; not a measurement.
{"formula": "EuAg4Sb2", "space_group": "R-3m", "property": "Mössbauer parameters", "of": {"nucleus": "121Sb"}, "method": {"name": "r²SCAN", "program": "dft", "known_error": "In our tests its isomer shifts missed 16 measured ones by 0.5 mm/s on average, and its quadrupole couplings missed 83 measured ones of various elements, three of them Sb's, by 10% in the median."}, "notes": ["The parameters are for atoms at rest. Velocities are for the γ ray of 37.13 keV. The coupling is eQVzz, for the ground level's tabulated quadrupole moment Q of −543 mb (Stone, IAEA, INDC(NDS)-0833, 2021).", "The hyperfine field rests on the calculated magnetic order, leaves out its orbital and dipolar parts, and isn't given as a value. At Sb in Pd₂MnSb it was 15% too large (Phys. Rev. C 13, OSTI 7362589).", "The isomer shift is against InSb, from the density at the nucleus by a straight line that is fitted to the measured shifts of 16 sites. In our tests that line put InSb itself at +0.47 mm/s, and not at zero. How well it ranks similar crystals hasn't been tested.", "Spin–orbit coupling is left out, which can move the gradients at and beside Eu and Sb. In our tests it moved some heavy elements' by next to nothing, and Bi's in Bi₂Se₃ by over half.", "The gradients are those of the magnetic state, whose order, uneven filling of the orbitals or slight distortion can give a site a gradient or an asymmetry that the structure's symmetry forbids.", "The remaining notes are on the crystal's structure and ground state.", "r²SCAN puts Eu's filled 4f levels too high, which narrows the gap of a compound of divalent Eu or closes it, and its volume can be 5% too small.", "r²SCAN can choose the wrong magnetic order in a metal."], "structure": {"cell": {"a": 4.72, "c": 24.763}, "sites": [["Eu", "3a", 0, 0, 0], ["Ag", "6c", 0, 0, 0.1439], ["Ag", "6c", 0, 0, 0.435], ["Sb", "6c", 0, 0, 0.2585]], "relaxed_in": "r²SCAN", "starting_structure": "a measured one from the Crystallography Open Database"}, "values": {"sites": {"Sb": {"isomer_shift_mm_per_s": 0.76, "quadrupole_coupling_mm_per_s": -1.93, "Vzz_1e21_V_per_m2": 4.39, "asymmetry": 0, "Vzz_axis": "along c (towards a neighbouring Ag)", "contact_hyperfine_field_T": null}}}, "ground_state": {"method": "r²SCAN", "program": "dft", "energy_above_hull_meV_per_atom": 4, "magnetic_order": "ferromagnetic"}, "notes_on_the_results": {"notes": ["At Sb the calculation gives a contact hyperfine field of −14.8 T, counted as positive along the crystal's net spin moment.", "By Löwdin's projections, Sb's valence shell holds 1.60 s and 4.01 p electrons, of which the p orbital along the axis of Vzz holds 1.32 electrons, and the two across it 1.35 each on average. These counts move charge from anions to cations, so they compare only between sites with like neighbours, and to about 0.03 electron. In our tests an imbalance of under 0.2 electron followed the gradient poorly. In a few test crystals an s electron was worth about −19 mm/s of shift, and a p electron +1.", "The remaining notes are on the crystal's structure and ground state.", "Spin–orbit coupling takes the ground state's density of states at the Fermi level from 0.24 to 0.29 per eV per atom."]}, "run_times": {"this_property": ["r²SCAN single point with electric field gradients, 2 runs (7 atoms, spin-polarised): 32 s (1,323 k-points) and 82 s (2,916 k-points) on 16 vCPUs (AMD EPYC).", "r²SCAN single point (7 atoms, 784 k-points, spin-polarised): 31 s on 16 vCPUs (AMD EPYC).", "Together these used 39 vCPU-minutes."]}}